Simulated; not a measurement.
{"material": "amorphous Tm₀.₉Y₀.₁O₁.₅ on GaN", "family": "amorphous insulators on GaN and silicon carbide", "design": {"channel": "GaN", "host": "Tm", "guest": "Y", "share": 0.1, "nitrogen": 0}, "what": "one periodic stack of amorphous Tm₀.₉Y₀.₁O₁.₅ and GaN(0001), with two interfaces", "formula": "Ga120Tm36Y4H18N120O69", "method": "Quenched from the melt with the learned potential PET-MAD, and partly relaxed in r²SCAN (our DFT code) with the channel's inner planes held. The barriers use this stack's line-up, HSE06 edges for the channel, and dielectric-dependent PBE0 edges for the vibrating glass. The channel is two mirrored halves, whose backs are capped with hydrogen and face each other across a gap.", "check_against_measurements": {"summary": "Barriers for holes were compared with 18 photoemission values from three groups, mostly of simple oxides on GaN. A change of insulator within one group's values was 0.63 eV off, against 1.03 eV for predicting no change, but among the metal oxides alone it was hardly better than predicting no change. Barriers for electrons failed the same check (1.6 eV off, no better than no change), and oxynitrides, the interface's own dipole and the other properties are unchecked.", "properties": {"barrier for holes": {"bar": "missed, with an error in a change of 0.63 eV, where 0.5 was allowed and predicting no change gives 1.03", "least_change_taken_as_resolved": "0.65 eV"}}, "failed": {"barrier for electrons": "an error in a change of 1.63 eV, against a bar of 0.50 and 1.60 for predicting no change"}}, "known_limit": "Against 12 measured cases on GaN and SiC, ten of this method's conduction edges were within about 0.8 eV, as often high as low. MgO's was about 3 eV too low, and that of an oxide of Al and Ti 1.5 eV too high. So a change in the barrier for electrons between insulators was no better than predicting none. Where our DFT code holds a lanthanide's 4f shell in the core, it uses pslibrary's PAW files with an added f projector. That projector was set by agreement with VASP, so a repeat in VASP isn't wholly independent.", "caveats": ["The learned potential treated Tm as Lu. DFT has Tm with its 4f shell in the core, so the edges leave out any 4f levels.", "By our own rule, a cell is partly crystallised if its cations' strongest Bragg peak is over half a perfect crystal's. Glassy ones have 0.15 to 0.4 of it, and some lie between.", "The hybrid's gaps of these glasses can miss those of real films by about 2 eV either way. Silica's is 9.9 eV against a measured 8.9 (Afanas'ev and Stesmans, 2000), and MgO's barriers on GaN are 2.3 eV for holes and 0.1 for electrons, against a measured 1.2 and 2.8 (Supardan and colleagues, 2019)."], "quench_ps": 13.8, "partly_crystallised": false, "strongest_bragg_peak_of_the_cations": 0.42, "barriers_ev": {"electrons": 1.481, "holes": 1.179}, "r2scan_gap_at_one_k_point_ev": 2.266, "largest_force_left_ev_angstrom": 0.463, "structure_from_learned_potential": {"lattice_angstrom": [[9.567, 5.524, 0.0], [-9.567, 5.524, 0.0], [0.0, 0.0, 45.356]], "sites_fractional": [["Ga", 0.9967, 0.4991, 0.618], ["Ga", 0.1581, 0.8278, 0.6173], ["Ga", 0.0046, 0.003, 0.6199], ["Ga", 0.1671, 0.3338, 0.6189], ["Ga", 0.3335, 0.6669, 0.6105], ["Ga", 0.3365, 0.1672, 0.6193], ["Ga", 0.5035, 0.5055, 0.62], ["Ga", 0.6696, 0.8364, 0.6213], ["Ga", 0.4982, 0.0001, 0.6184], ["Ga", 0.6701, 0.3319, 0.6178], ["Ga", 0.8298, 0.6711, 0.6173], ["Ga", 0.8344, 0.1682, 0.6202], ["N", 0.1652, 0.6644, 0.6035], ["N", 0.3293, 0.997, 0.6048], ["N", 0.1712, 0.1695, 0.6047], ["N", 0.3348, 0.5, 0.6045], ["N", 0.5021, 0.8343, 0.6049], ["N", 0.5016, 0.336, 0.6054], ["N", 0.6633, 0.6708, 0.604], ["N", 0.8353, 0.002, 0.6058], ["N", 0.6672, 0.1632, 0.6041], ["N", 0.8328, 0.503, 0.604], ["N", 0.9983, 0.8362, 0.6035], ["N", 0.9996, 0.3333, 0.6047], ["Ga", 0.1647, 0.6663, 0.56], ["Ga", 0.3328, 0.0001, 0.5615], ["Ga", 0.1671, 0.1663, 0.5617], ["Ga", 0.3337, 0.4978, 0.5607], ["Ga", 0.5031, 0.8356, 0.5608], ["Ga", 0.5001, 0.3336, 0.5619], ["Ga", 0.666, 0.6674, 0.5615], ["Ga", 0.8339, 0.0004, 0.5624], ["Ga", 0.6676, 0.1665, 0.5613], ["Ga", 0.8329, 0.5005, 0.5612], ["Ga", 0.9993, 0.8342, 0.561], ["Ga", 0.9995, 0.3326, 0.5616], ["N", 0.0, 0.5, 0.5472], ["N", 0.1667, 0.8333, 0.5472], ["N", 0.0, 0.0, 0.5472], ["N", 0.1667, 0.3333, 0.5472], ["N", 0.3333, 0.6667, 0.5472], ["N", 0.3333, 0.1667, 0.5472], ["N", 0.5, 0.5, 0.5472], ["N", 0.6667, 0.8333, 0.5472], ["N", 0.5, 0.0, 0.5472], ["N", 0.6667, 0.3333, 0.5472], ["N", 0.8333, 0.6667, 0.5472], ["N", 0.8333, 0.1667, 0.5472], ["Ga", 0.0, 0.5, 0.5041], ["Ga", 0.1667, 0.8333, 0.5041], ["Ga", 0.0, 0.0, 0.5041], ["Ga", 0.1667, 0.3333, 0.5041], ["Ga", 0.3333, 0.6667, 0.5041], ["Ga", 0.3333, 0.1667, 0.5041], ["Ga", 0.5, 0.5, 0.5041], ["Ga", 0.6667, 0.8333, 0.5041], ["Ga", 0.5, 0.0, 0.5041], ["Ga", 0.6667, 0.3333, 0.5041], ["Ga", 0.8333, 0.6667, 0.5041], ["Ga", 0.8333, 0.1667, 0.5041], ["N", 0.1667, 0.6667, 0.49], ["N", 0.3333, 1.0, 0.49], ["N", 0.1667, 0.1667, 0.49], ["N", 0.3333, 0.5, 0.49], ["N", 0.5, 0.8333, 0.49], ["N", 0.5, 0.3333, 0.49], ["N", 0.6667, 0.6667, 0.49], ["N", 0.8333, 1.0, 0.49], ["N", 0.6667, 0.1667, 0.49], ["N", 0.8333, 0.5, 0.49], ["N", 0.0, 0.8333, 0.49], ["N", 1.0, 0.3333, 0.49], ["Ga", 0.1667, 0.6667, 0.4468], ["Ga", 0.3333, 1.0, 0.4468], ["Ga", 0.1667, 0.1667, 0.4468], ["Ga", 0.3333, 0.5, 0.4468], ["Ga", 0.5, 0.8333, 0.4468], ["Ga", 0.5, 0.3333, 0.4468], ["Ga", 0.6667, 0.6667, 0.4468], ["Ga", 0.8333, 1.0, 0.4468], ["Ga", 0.6667, 0.1667, 0.4468], ["Ga", 0.8333, 0.5, 0.4468], ["Ga", 0.0, 0.8333, 0.4468], ["Ga", 1.0, 0.3333, 0.4468], ["N", 0.0, 0.5, 0.4327], ["N", 0.1667, 0.8333, 0.4327], ["N", 0.0, 0.0, 0.4327], ["N", 0.1667, 0.3333, 0.4327], ["N", 0.3333, 0.6667, 0.4327], ["N", 0.3333, 0.1667, 0.4327], ["N", 0.5, 0.5, 0.4327], ["N", 0.6667, 0.8333, 0.4327], ["N", 0.5, 0.0, 0.4327], ["N", 0.6667, 0.3333, 0.4327], ["N", 0.8333, 0.6667, 0.4327], ["N", 0.8333, 0.1667, 0.4327], ["Ga", 0.0, 0.5, 0.3896], ["Ga", 0.1667, 0.8333, 0.3896], ["Ga", 0.0, 0.0, 0.3896], ["Ga", 0.1667, 0.3333, 0.3896], ["Ga", 0.3333, 0.6667, 0.3896], ["Ga", 0.3333, 0.1667, 0.3896], ["Ga", 0.5, 0.5, 0.3896], ["Ga", 0.6667, 0.8333, 0.3896], ["Ga", 0.5, 0.0, 0.3896], ["Ga", 0.6667, 0.3333, 0.3896], ["Ga", 0.8333, 0.6667, 0.3896], ["Ga", 0.8333, 0.1667, 0.3896], ["N", 0.1667, 0.6667, 0.3754], ["N", 0.3333, 1.0, 0.3754], ["N", 0.1667, 0.1667, 0.3754], ["N", 0.3333, 0.5, 0.3754], ["N", 0.5, 0.8333, 0.3754], ["N", 0.5, 0.3333, 0.3754], ["N", 0.6667, 0.6667, 0.3754], ["N", 0.8333, 1.0, 0.3754], ["N", 0.6667, 0.1667, 0.3754], ["N", 0.8333, 0.5, 0.3754], ["N", 0.0, 0.8333, 0.3754], ["N", 1.0, 0.3333, 0.3754], ["H", 0.3333, 1.0, 0.353], ["H", 0.1667, 0.1667, 0.353], ["H", 0.3333, 0.5, 0.353], ["H", 0.5, 0.8333, 0.353], ["H", 0.6667, 0.6667, 0.353], ["H", 0.6667, 0.1667, 0.353], ["H", 0.8333, 0.5, 0.353], ["H", 0.0, 0.8333, 0.353], ["H", 1.0, 0.3333, 0.353], ["Ga", 0.0027, 0.5024, 0.9995], ["Ga", 0.1652, 0.8279, 0.0008], ["Ga", 0.0058, 0.0005, 0.9983], ["Ga", 0.1701, 0.3369, 0.9986], ["Ga", 0.3325, 0.6633, 0.0002], ["Ga", 0.3323, 0.1667, 0.9981], ["Ga", 0.5018, 0.4981, 0.0003], ["Ga", 0.6612, 0.8258, 0.9982], ["Ga", 0.4972, 0.9973, 0.0075], ["Ga", 0.6663, 0.3367, 0.998], ["Ga", 0.833, 0.6696, 0.9988], ["Ga", 0.8361, 0.1659, 0.0071], ["N", 0.1683, 0.6647, 0.0153], ["N", 0.3321, 0.0003, 0.0144], ["N", 0.1673, 0.1674, 0.0135], ["N", 0.3351, 0.4995, 0.0147], ["N", 0.5005, 0.8326, 0.0146], ["N", 0.4991, 0.3286, 0.0141], ["N", 0.6671, 0.6663, 0.0147], ["N", 0.8329, 0.996, 0.0125], ["N", 0.667, 0.1671, 0.0131], ["N", 0.833, 0.5006, 0.0134], ["N", 0.001, 0.8342, 0.0141], ["N", 1.0, 0.3342, 0.0145], ["Ga", 0.1671, 0.6664, 0.0576], ["Ga", 0.3309, 0.0004, 0.0579], ["Ga", 0.1669, 0.167, 0.0565], ["Ga", 0.3338, 0.4996, 0.0571], ["Ga", 0.5, 0.8309, 0.058], ["Ga", 0.4995, 0.3327, 0.0568], ["Ga", 0.6669, 0.6659, 0.0571], ["Ga", 0.8335, 0.997, 0.0573], ["Ga", 0.6669, 0.1689, 0.0585], ["Ga", 0.8336, 0.5008, 0.0564], ["Ga", 0.9995, 0.833, 0.0569], ["Ga", 0.0027, 0.336, 0.0579], ["N", 0.0, 0.5, 0.0714], ["N", 0.1667, 0.8333, 0.0714], ["N", 0.0, 0.0, 0.0714], ["N", 0.1667, 0.3333, 0.0714], ["N", 0.3333, 0.6667, 0.0714], ["N", 0.3333, 0.1667, 0.0714], ["N", 0.5, 0.5, 0.0714], ["N", 0.6667, 0.8333, 0.0714], ["N", 0.5, 0.0, 0.0714], ["N", 0.6667, 0.3333, 0.0714], ["N", 0.8333, 0.6667, 0.0714], ["N", 0.8333, 0.1667, 0.0714], ["Ga", 0.0, 0.5, 0.1145], ["Ga", 0.1667, 0.8333, 0.1145], ["Ga", 0.0, 0.0, 0.1145], ["Ga", 0.1667, 0.3333, 0.1145], ["Ga", 0.3333, 0.6667, 0.1145], ["Ga", 0.3333, 0.1667, 0.1145], ["Ga", 0.5, 0.5, 0.1145], ["Ga", 0.6667, 0.8333, 0.1145], ["Ga", 0.5, 0.0, 0.1145], ["Ga", 0.6667, 0.3333, 0.1145], ["Ga", 0.8333, 0.6667, 0.1145], ["Ga", 0.8333, 0.1667, 0.1145], ["N", 0.1667, 0.6667, 0.1286], ["N", 0.3333, 1.0, 0.1286], ["N", 0.1667, 0.1667, 0.1286], ["N", 0.3333, 0.5, 0.1286], ["N", 0.5, 0.8333, 0.1286], ["N", 0.5, 0.3333, 0.1286], ["N", 0.6667, 0.6667, 0.1286], ["N", 0.8333, 1.0, 0.1286], ["N", 0.6667, 0.1667, 0.1286], ["N", 0.8333, 0.5, 0.1286], ["N", 0.0, 0.8333, 0.1286], ["N", 1.0, 0.3333, 0.1286], ["Ga", 0.1667, 0.6667, 0.1718], ["Ga", 0.3333, 1.0, 0.1718], ["Ga", 0.1667, 0.1667, 0.1718], ["Ga", 0.3333, 0.5, 0.1718], ["Ga", 0.5, 0.8333, 0.1718], ["Ga", 0.5, 0.3333, 0.1718], ["Ga", 0.6667, 0.6667, 0.1718], ["Ga", 0.8333, 1.0, 0.1718], ["Ga", 0.6667, 0.1667, 0.1718], ["Ga", 0.8333, 0.5, 0.1718], ["Ga", 0.0, 0.8333, 0.1718], ["Ga", 1.0, 0.3333, 0.1718], ["N", 0.0, 0.5, 0.1859], ["N", 0.1667, 0.8333, 0.1859], ["N", 0.0, 0.0, 0.1859], ["N", 0.1667, 0.3333, 0.1859], ["N", 0.3333, 0.6667, 0.1859], ["N", 0.3333, 0.1667, 0.1859], ["N", 0.5, 0.5, 0.1859], ["N", 0.6667, 0.8333, 0.1859], ["N", 0.5, 0.0, 0.1859], ["N", 0.6667, 0.3333, 0.1859], ["N", 0.8333, 0.6667, 0.1859], ["N", 0.8333, 0.1667, 0.1859], ["Ga", 0.0, 0.5, 0.229], ["Ga", 0.1667, 0.8333, 0.229], ["Ga", 0.0, 0.0, 0.229], ["Ga", 0.1667, 0.3333, 0.229], ["Ga", 0.3333, 0.6667, 0.229], ["Ga", 0.3333, 0.1667, 0.229], ["Ga", 0.5, 0.5, 0.229], ["Ga", 0.6667, 0.8333, 0.229], ["Ga", 0.5, 0.0, 0.229], ["Ga", 0.6667, 0.3333, 0.229], ["Ga", 0.8333, 0.6667, 0.229], ["Ga", 0.8333, 0.1667, 0.229], ["N", 0.1667, 0.6667, 0.2432], ["N", 0.3333, 1.0, 0.2432], ["N", 0.1667, 0.1667, 0.2432], ["N", 0.3333, 0.5, 0.2432], ["N", 0.5, 0.8333, 0.2432], ["N", 0.5, 0.3333, 0.2432], ["N", 0.6667, 0.6667, 0.2432], ["N", 0.8333, 1.0, 0.2432], ["N", 0.6667, 0.1667, 0.2432], ["N", 0.8333, 0.5, 0.2432], ["N", 0.0, 0.8333, 0.2432], ["N", 1.0, 0.3333, 0.2432], ["H", 0.3333, 1.0, 0.2656], ["H", 0.1667, 0.1667, 0.2656], ["H", 0.3333, 0.5, 0.2656], ["H", 0.5, 0.8333, 0.2656], ["H", 0.6667, 0.6667, 0.2656], ["H", 0.6667, 0.1667, 0.2656], ["H", 0.8333, 0.5, 0.2656], ["H", 0.0, 0.8333, 0.2656], ["H", 1.0, 0.3333, 0.2656], ["O", 0.3274, 0.1525, 0.9576], ["O", 0.0132, 0.5203, 0.9598], ["Y", 0.6601, 0.6078, 0.8655], ["Tm", 0.8577, 0.0073, 0.6868], ["Tm", 0.9037, 0.2131, 0.7491], ["Tm", 0.0969, 0.5712, 0.7484], ["O", 0.3833, 0.3297, 0.7166], ["O", 0.9052, 0.3892, 0.7251], ["Tm", 0.8144, 0.1237, 0.8776], ["Tm", 0.0933, 0.4686, 0.8732], ["Tm", 0.0295, 0.3713, 0.6856], ["O", 0.3801, 0.8425, 0.8364], ["O", 0.7021, 0.48, 0.8965], ["O", 0.0496, 0.8486, 0.7853], ["O", 0.1749, 0.3463, 0.659], ["O", 0.0763, 0.5925, 0.8358], ["O", 0.2176, 0.4399, 0.8377], ["O", 0.1275, 0.7911, 0.657], ["O", 0.4833, 0.1877, 0.8957], ["Tm", 0.5263, 0.8671, 0.738], ["Tm", 0.3888, 0.0009, 0.8708], ["O", 0.9116, 0.537, 0.7754], ["O", 0.6699, 0.3078, 0.6575], ["Tm", 0.7342, 0.4278, 0.7449], ["Tm", 0.2168, 0.9983, 0.8093], ["Tm", 0.6463, 0.1339, 0.6857], ["O", 0.516, 0.519, 0.6606], ["O", 0.5061, 0.4875, 0.9606], ["O", 0.7829, 0.1835, 0.794], ["O", 0.6431, 0.8041, 0.9587], ["O", 0.4959, 0.4036, 0.8491], ["O", 0.1741, 0.9257, 0.8517], ["Tm", 0.4923, 0.7835, 0.8693], ["Tm", 0.1771, 0.9691, 0.9313], ["Tm", 0.1945, 0.6766, 0.9331], ["O", 0.3495, 0.1638, 0.6611], ["O", 0.5118, 0.6762, 0.8309], ["O", 0.5941, 0.2522, 0.7147], ["Tm", 0.3514, 0.4863, 0.7375], ["Tm", 0.4626, 0.6127, 0.9324], ["O", 0.4039, 0.428, 0.9059], ["O", 0.1805, 0.8262, 0.9612], ["O", 0.245, 0.8549, 0.9028], ["O", 0.9895, 0.5004, 0.6583], ["O", 0.0165, 0.1929, 0.7117], ["Tm", 0.9425, 0.6336, 0.6825], ["Y", 0.8426, 0.5175, 0.9353], ["O", 0.2068, 0.0337, 0.7178], ["O", 0.6278, 0.7363, 0.8977], ["Tm", 0.5444, 0.3631, 0.6821], ["O", 0.3572, 0.0014, 0.7775], ["O", 0.4802, 0.1538, 0.8322], ["O", 0.9797, 0.8415, 0.9026], ["Y", 0.1956, 0.1964, 0.6876], ["Tm", 0.8163, 0.845, 0.9318], ["O", 0.8505, 0.3191, 0.8593], ["Tm", 0.2902, 0.3201, 0.8687], ["O", 0.4822, 0.9877, 0.6586], ["O", 0.3439, 0.6692, 0.9603], ["O", 0.0596, 0.3996, 0.7802], ["Tm", 0.4867, 0.3189, 0.9313], ["Tm", 0.4118, 0.1375, 0.7403], ["Y", 0.2897, 0.9461, 0.6823], ["O", 0.7791, 0.8025, 0.7911], ["Tm", 0.8172, 0.9994, 0.8014], ["O", 0.5996, 0.904, 0.7816], ["O", 0.8671, 0.0241, 0.8459], ["O", 0.6538, 0.5393, 0.7765], ["Tm", 0.0262, 0.8788, 0.7397], ["Tm", 0.6426, 0.3144, 0.8647], ["O", 0.8562, 0.8461, 0.7135], ["O", 0.0137, 0.0008, 0.9573], ["O", 0.1827, 0.1565, 0.8308], ["O", 0.9981, 0.1168, 0.7759], ["Tm", 0.8594, 0.6711, 0.8019], ["O", 0.3286, 0.6569, 0.7694], ["O", 0.5805, 0.2527, 0.7731], ["O", 0.1876, 0.1267, 0.898], ["O", 0.5921, 0.0041, 0.8752], ["O", 0.4337, 0.9723, 0.718], ["O", 0.6778, 0.8502, 0.6621], ["O", 0.8383, 0.6851, 0.9584], ["Tm", 0.0772, 0.1936, 0.9283], ["O", 0.0267, 0.0285, 0.66], ["O", 0.7219, 0.0426, 0.7212], ["O", 0.7379, 0.454, 0.8258], ["O", 0.5389, 0.6799, 0.7307], ["Tm", 0.1603, 0.2948, 0.8004], ["O", 0.3102, 0.633, 0.8952], ["Tm", 0.5266, 0.3645, 0.8041], ["Tm", 0.5692, 0.6797, 0.7843], ["Tm", 0.5488, 0.0646, 0.7994], ["O", 0.3605, 0.3975, 0.7809], ["O", 0.0675, 0.2794, 0.8866], ["Tm", 0.6721, 0.6856, 0.6899], ["O", 0.6679, 0.3386, 0.9576], ["O", 0.872, 0.0436, 0.913], ["O", 0.8389, 0.1746, 0.6619], ["O", 0.7282, 0.5336, 0.7061], ["O", 0.8775, 0.7397, 0.848], ["O", 0.8211, 0.6872, 0.6569], ["O", 0.192, 0.5016, 0.7165], ["Tm", 0.0255, 0.9934, 0.8666], ["Tm", 0.2839, 0.6444, 0.8159], ["O", 0.0155, 0.5681, 0.9019], ["Tm", 0.8975, 0.4004, 0.8122], ["Tm", 0.0439, 0.7281, 0.8714], ["O", 0.1561, 0.3447, 0.9596], ["O", 0.0666, 0.7243, 0.7219]]}, "structure_after_r2scan": {"lattice_angstrom": [[9.567, 5.524, 0.0], [-9.567, 5.524, 0.0], [0.0, 0.0, 45.356]], "sites_fractional": [["Ga", 0.9929, 0.5015, 0.618], ["Ga", 0.1549, 0.8289, 0.6174], ["Ga", 0.0018, 0.0044, 0.6202], ["Ga", 0.1639, 0.3352, 0.6189], ["Ga", 0.3315, 0.6679, 0.6111], ["Ga", 0.3332, 0.169, 0.6196], ["Ga", 0.5009, 0.5071, 0.6199], ["Ga", 0.6667, 0.8374, 0.621], ["Ga", 0.4933, 0.0002, 0.6186], ["Ga", 0.6664, 0.3323, 0.6186], ["Ga", 0.826, 0.672, 0.6175], ["Ga", 0.8297, 0.1687, 0.6202], ["N", 0.1631, 0.6658, 0.6037], ["N", 0.3254, 0.9987, 0.6047], ["N", 0.1684, 0.1709, 0.6048], ["N", 0.332, 0.5009, 0.6043], ["N", 0.4993, 0.8357, 0.6047], ["N", 0.4989, 0.337, 0.6055], ["N", 0.6603, 0.6719, 0.6037], ["N", 0.8332, 0.0036, 0.6057], ["N", 0.663, 0.1641, 0.6042], ["N", 0.8285, 0.5034, 0.604], ["N", 0.9949, 0.837, 0.6036], ["N", 0.9961, 0.335, 0.6049], ["Ga", 0.1646, 0.6664, 0.5603], ["Ga", 0.3323, 0.0004, 0.5617], ["Ga", 0.1669, 0.1665, 0.5619], ["Ga", 0.3335, 0.4981, 0.5609], ["Ga", 0.5027, 0.8357, 0.561], ["Ga", 0.4999, 0.3338, 0.5622], ["Ga", 0.6657, 0.6675, 0.5615], ["Ga", 0.8338, 0.0007, 0.5625], ["Ga", 0.667, 0.1666, 0.5616], ["Ga", 0.8321, 0.5004, 0.5614], ["Ga", 0.9988, 0.8344, 0.5612], ["Ga", 0.999, 0.3328, 0.5619], ["N", 0.0, 0.5, 0.5472], ["N", 0.1667, 0.8333, 0.5472], ["N", 0.0, 0.0, 0.5472], ["N", 0.1667, 0.3333, 0.5472], ["N", 0.3333, 0.6667, 0.5472], ["N", 0.3333, 0.1667, 0.5472], ["N", 0.5, 0.5, 0.5472], ["N", 0.6667, 0.8333, 0.5472], ["N", 0.5, 0.0, 0.5472], ["N", 0.6667, 0.3333, 0.5472], ["N", 0.8333, 0.6667, 0.5472], ["N", 0.8333, 0.1667, 0.5472], ["Ga", 0.0, 0.5, 0.5041], ["Ga", 0.1667, 0.8333, 0.5041], ["Ga", 0.0, 0.0, 0.5041], ["Ga", 0.1667, 0.3333, 0.5041], ["Ga", 0.3333, 0.6667, 0.5041], ["Ga", 0.3333, 0.1667, 0.5041], ["Ga", 0.5, 0.5, 0.5041], ["Ga", 0.6667, 0.8333, 0.5041], ["Ga", 0.5, 0.0, 0.5041], ["Ga", 0.6667, 0.3333, 0.5041], ["Ga", 0.8333, 0.6667, 0.5041], ["Ga", 0.8333, 0.1667, 0.5041], ["N", 0.1667, 0.6667, 0.49], ["N", 0.3333, 1.0, 0.49], ["N", 0.1667, 0.1667, 0.49], ["N", 0.3333, 0.5, 0.49], ["N", 0.5, 0.8333, 0.49], ["N", 0.5, 0.3333, 0.49], ["N", 0.6667, 0.6667, 0.49], ["N", 0.8333, 1.0, 0.49], ["N", 0.6667, 0.1667, 0.49], ["N", 0.8333, 0.5, 0.49], ["N", 0.0, 0.8333, 0.49], ["N", 1.0, 0.3333, 0.49], ["Ga", 0.1667, 0.6667, 0.4468], ["Ga", 0.3333, 1.0, 0.4468], ["Ga", 0.1667, 0.1667, 0.4468], ["Ga", 0.3333, 0.5, 0.4468], ["Ga", 0.5, 0.8333, 0.4468], ["Ga", 0.5, 0.3333, 0.4468], ["Ga", 0.6667, 0.6667, 0.4468], ["Ga", 0.8333, 1.0, 0.4468], ["Ga", 0.6667, 0.1667, 0.4468], ["Ga", 0.8333, 0.5, 0.4468], ["Ga", 0.0, 0.8333, 0.4468], ["Ga", 1.0, 0.3333, 0.4468], ["N", 0.0, 0.5, 0.4327], ["N", 0.1667, 0.8333, 0.4327], ["N", 0.0, 0.0, 0.4327], ["N", 0.1667, 0.3333, 0.4327], ["N", 0.3333, 0.6667, 0.4327], ["N", 0.3333, 0.1667, 0.4327], ["N", 0.5, 0.5, 0.4327], ["N", 0.6667, 0.8333, 0.4327], ["N", 0.5, 0.0, 0.4327], ["N", 0.6667, 0.3333, 0.4327], ["N", 0.8333, 0.6667, 0.4327], ["N", 0.8333, 0.1667, 0.4327], ["Ga", 0.0, 0.5, 0.3896], ["Ga", 0.1667, 0.8333, 0.3896], ["Ga", 0.0, 0.0, 0.3896], ["Ga", 0.1667, 0.3333, 0.3896], ["Ga", 0.3333, 0.6667, 0.3896], ["Ga", 0.3333, 0.1667, 0.3896], ["Ga", 0.5, 0.5, 0.3896], ["Ga", 0.6667, 0.8333, 0.3896], ["Ga", 0.5, 0.0, 0.3896], ["Ga", 0.6667, 0.3333, 0.3896], ["Ga", 0.8333, 0.6667, 0.3896], ["Ga", 0.8333, 0.1667, 0.3896], ["N", 0.1667, 0.6667, 0.3754], ["N", 0.3333, 1.0, 0.3754], ["N", 0.1667, 0.1667, 0.3754], ["N", 0.3333, 0.5, 0.3754], ["N", 0.5, 0.8333, 0.3754], ["N", 0.5, 0.3333, 0.3754], ["N", 0.6667, 0.6667, 0.3754], ["N", 0.8333, 1.0, 0.3754], ["N", 0.6667, 0.1667, 0.3754], ["N", 0.8333, 0.5, 0.3754], ["N", 0.0, 0.8333, 0.3754], ["N", 1.0, 0.3333, 0.3754], ["H", 0.3333, 1.0, 0.353], ["H", 0.1667, 0.1667, 0.353], ["H", 0.3333, 0.5, 0.353], ["H", 0.5, 0.8333, 0.353], ["H", 0.6667, 0.6667, 0.353], ["H", 0.6667, 0.1667, 0.353], ["H", 0.8333, 0.5, 0.353], ["H", 0.0, 0.8333, 0.353], ["H", 1.0, 0.3333, 0.353], ["Ga", 0.0025, 0.5012, 0.0001], ["Ga", 0.1669, 0.8261, 0.001], ["Ga", 0.0064, 0.9993, 0.9974], ["Ga", 0.1677, 0.3345, 0.9989], ["Ga", 0.3336, 0.6607, 0.0002], ["Ga", 0.3313, 0.1648, 0.998], ["Ga", 0.503, 0.4962, 0.9997], ["Ga", 0.662, 0.8251, 0.9976], ["Ga", 0.4976, 0.9961, 0.007], ["Ga", 0.6677, 0.3353, 0.9982], ["Ga", 0.8335, 0.6676, 0.9994], ["Ga", 0.8377, 0.1658, 0.0067], ["N", 0.17, 0.6632, 0.0155], ["N", 0.3329, 0.9996, 0.0144], ["N", 0.1669, 0.1656, 0.0135], ["N", 0.3358, 0.4964, 0.0145], ["N", 0.5009, 0.8313, 0.0143], ["N", 0.4994, 0.3266, 0.0139], ["N", 0.667, 0.6653, 0.0145], ["N", 0.8341, 0.9955, 0.0124], ["N", 0.6677, 0.1655, 0.0134], ["N", 0.8331, 0.4994, 0.0139], ["N", 0.0026, 0.8334, 0.0139], ["N", 1.0, 0.3339, 0.0152], ["Ga", 0.1672, 0.6662, 0.0575], ["Ga", 0.3312, 0.0006, 0.0577], ["Ga", 0.1667, 0.1666, 0.0563], ["Ga", 0.3339, 0.4991, 0.0569], ["Ga", 0.5, 0.8308, 0.0577], ["Ga", 0.4994, 0.3325, 0.0565], ["Ga", 0.6666, 0.6657, 0.0568], ["Ga", 0.8338, 0.9969, 0.0569], ["Ga", 0.667, 0.1687, 0.0582], ["Ga", 0.8335, 0.5007, 0.0566], ["Ga", 0.9997, 0.8331, 0.0567], ["Ga", 0.0024, 0.3358, 0.058], ["N", 0.0, 0.5, 0.0714], ["N", 0.1667, 0.8333, 0.0714], ["N", 0.0, 0.0, 0.0714], ["N", 0.1667, 0.3333, 0.0714], ["N", 0.3333, 0.6667, 0.0714], ["N", 0.3333, 0.1667, 0.0714], ["N", 0.5, 0.5, 0.0714], ["N", 0.6667, 0.8333, 0.0714], ["N", 0.5, 0.0, 0.0714], ["N", 0.6667, 0.3333, 0.0714], ["N", 0.8333, 0.6667, 0.0714], ["N", 0.8333, 0.1667, 0.0714], ["Ga", 0.0, 0.5, 0.1145], ["Ga", 0.1667, 0.8333, 0.1145], ["Ga", 0.0, 0.0, 0.1145], ["Ga", 0.1667, 0.3333, 0.1145], ["Ga", 0.3333, 0.6667, 0.1145], ["Ga", 0.3333, 0.1667, 0.1145], ["Ga", 0.5, 0.5, 0.1145], ["Ga", 0.6667, 0.8333, 0.1145], ["Ga", 0.5, 0.0, 0.1145], ["Ga", 0.6667, 0.3333, 0.1145], ["Ga", 0.8333, 0.6667, 0.1145], ["Ga", 0.8333, 0.1667, 0.1145], ["N", 0.1667, 0.6667, 0.1286], ["N", 0.3333, 1.0, 0.1286], ["N", 0.1667, 0.1667, 0.1286], ["N", 0.3333, 0.5, 0.1286], ["N", 0.5, 0.8333, 0.1286], ["N", 0.5, 0.3333, 0.1286], ["N", 0.6667, 0.6667, 0.1286], ["N", 0.8333, 1.0, 0.1286], ["N", 0.6667, 0.1667, 0.1286], ["N", 0.8333, 0.5, 0.1286], ["N", 0.0, 0.8333, 0.1286], ["N", 1.0, 0.3333, 0.1286], ["Ga", 0.1667, 0.6667, 0.1718], ["Ga", 0.3333, 1.0, 0.1718], ["Ga", 0.1667, 0.1667, 0.1718], ["Ga", 0.3333, 0.5, 0.1718], ["Ga", 0.5, 0.8333, 0.1718], ["Ga", 0.5, 0.3333, 0.1718], ["Ga", 0.6667, 0.6667, 0.1718], ["Ga", 0.8333, 1.0, 0.1718], ["Ga", 0.6667, 0.1667, 0.1718], ["Ga", 0.8333, 0.5, 0.1718], ["Ga", 0.0, 0.8333, 0.1718], ["Ga", 1.0, 0.3333, 0.1718], ["N", 0.0, 0.5, 0.1859], ["N", 0.1667, 0.8333, 0.1859], ["N", 0.0, 0.0, 0.1859], ["N", 0.1667, 0.3333, 0.1859], ["N", 0.3333, 0.6667, 0.1859], ["N", 0.3333, 0.1667, 0.1859], ["N", 0.5, 0.5, 0.1859], ["N", 0.6667, 0.8333, 0.1859], ["N", 0.5, 0.0, 0.1859], ["N", 0.6667, 0.3333, 0.1859], ["N", 0.8333, 0.6667, 0.1859], ["N", 0.8333, 0.1667, 0.1859], ["Ga", 0.0, 0.5, 0.229], ["Ga", 0.1667, 0.8333, 0.229], ["Ga", 0.0, 0.0, 0.229], ["Ga", 0.1667, 0.3333, 0.229], ["Ga", 0.3333, 0.6667, 0.229], ["Ga", 0.3333, 0.1667, 0.229], ["Ga", 0.5, 0.5, 0.229], ["Ga", 0.6667, 0.8333, 0.229], ["Ga", 0.5, 0.0, 0.229], ["Ga", 0.6667, 0.3333, 0.229], ["Ga", 0.8333, 0.6667, 0.229], ["Ga", 0.8333, 0.1667, 0.229], ["N", 0.1667, 0.6667, 0.2432], ["N", 0.3333, 1.0, 0.2432], ["N", 0.1667, 0.1667, 0.2432], ["N", 0.3333, 0.5, 0.2432], ["N", 0.5, 0.8333, 0.2432], ["N", 0.5, 0.3333, 0.2432], ["N", 0.6667, 0.6667, 0.2432], ["N", 0.8333, 1.0, 0.2432], ["N", 0.6667, 0.1667, 0.2432], ["N", 0.8333, 0.5, 0.2432], ["N", 0.0, 0.8333, 0.2432], ["N", 1.0, 0.3333, 0.2432], ["H", 0.3333, 1.0, 0.2656], ["H", 0.1667, 0.1667, 0.2656], ["H", 0.3333, 0.5, 0.2656], ["H", 0.5, 0.8333, 0.2656], ["H", 0.6667, 0.6667, 0.2656], ["H", 0.6667, 0.1667, 0.2656], ["H", 0.8333, 0.5, 0.2656], ["H", 0.0, 0.8333, 0.2656], ["H", 1.0, 0.3333, 0.2656], ["O", 0.3186, 0.1462, 0.9573], ["O", 0.0125, 0.5191, 0.9607], ["Y", 0.6794, 0.6019, 0.8647], ["Tm", 0.8499, 0.0122, 0.6866], ["Tm", 0.8966, 0.2174, 0.7468], ["Tm", 0.0878, 0.5851, 0.7471], ["O", 0.3746, 0.3434, 0.7168], ["O", 0.8981, 0.395, 0.7248], ["Tm", 0.8243, 0.1135, 0.8752], ["Tm", 0.1092, 0.4643, 0.8738], ["Tm", 0.0197, 0.3761, 0.6842], ["O", 0.361, 0.8009, 0.8382], ["O", 0.6915, 0.4616, 0.8988], ["O", 0.0742, 0.8487, 0.7859], ["O", 0.1686, 0.3506, 0.6588], ["O", 0.0696, 0.5778, 0.8363], ["O", 0.2297, 0.4369, 0.8376], ["O", 0.1191, 0.7947, 0.657], ["O", 0.4924, 0.1664, 0.8979], ["Tm", 0.4868, 0.8663, 0.7446], ["Tm", 0.3959, 0.9808, 0.8723], ["O", 0.9066, 0.5337, 0.7759], ["O", 0.6574, 0.3063, 0.6583], ["Tm", 0.7255, 0.4294, 0.7454], ["Tm", 0.2481, 0.9932, 0.8105], ["Tm", 0.6309, 0.1293, 0.6868], ["O", 0.5093, 0.5232, 0.6603], ["O", 0.5118, 0.4802, 0.9602], ["O", 0.7975, 0.1903, 0.7916], ["O", 0.6466, 0.8071, 0.9582], ["O", 0.4989, 0.3917, 0.8532], ["O", 0.1833, 0.922, 0.8522], ["Tm", 0.495, 0.7574, 0.8657], ["Tm", 0.1736, 0.9532, 0.931], ["Tm", 0.1947, 0.6639, 0.9339], ["O", 0.3413, 0.1681, 0.6614], ["O", 0.5685, 0.6747, 0.8305], ["O", 0.5828, 0.2541, 0.7161], ["Tm", 0.3415, 0.5027, 0.7365], ["Tm", 0.4551, 0.5931, 0.931], ["O", 0.357, 0.3802, 0.9108], ["O", 0.192, 0.822, 0.9619], ["O", 0.2425, 0.838, 0.9031], ["O", 0.9795, 0.5077, 0.658], ["O", 0.01, 0.1991, 0.7102], ["Tm", 0.9327, 0.6423, 0.6832], ["Y", 0.845, 0.5146, 0.9351], ["O", 0.2004, 0.042, 0.7201], ["O", 0.6254, 0.7106, 0.8979], ["Tm", 0.5349, 0.3669, 0.6829], ["O", 0.3906, 0.9809, 0.7751], ["O", 0.4789, 0.1329, 0.834], ["O", 0.975, 0.8099, 0.9042], ["Y", 0.1897, 0.2027, 0.6885], ["Tm", 0.8153, 0.8323, 0.9316], ["O", 0.8412, 0.3028, 0.8577], ["Tm", 0.2876, 0.2973, 0.8676], ["O", 0.4674, 0.9868, 0.6582], ["O", 0.3455, 0.6544, 0.9606], ["O", 0.0793, 0.4259, 0.7832], ["Tm", 0.4894, 0.306, 0.9314], ["Tm", 0.4058, 0.1309, 0.7418], ["Y", 0.2755, 0.9512, 0.6824], ["O", 0.8137, 0.8175, 0.7801], ["Tm", 0.831, 0.0014, 0.7981], ["O", 0.6082, 0.9038, 0.7847], ["O", 0.8967, 0.0378, 0.8416], ["O", 0.6628, 0.5434, 0.7776], ["Tm", 0.0094, 0.8922, 0.7431], ["Tm", 0.64, 0.3015, 0.8659], ["O", 0.8515, 0.8492, 0.7115], ["O", 0.0127, 0.9945, 0.9565], ["O", 0.2311, 0.1735, 0.8232], ["O", 0.009, 0.1266, 0.7717], ["Tm", 0.8727, 0.6793, 0.8013], ["O", 0.3108, 0.6777, 0.765], ["O", 0.5672, 0.2571, 0.7759], ["O", 0.1905, 0.1021, 0.8953], ["O", 0.5997, 0.9791, 0.8717], ["O", 0.4282, 0.979, 0.7158], ["O", 0.6714, 0.854, 0.6615], ["O", 0.8382, 0.6786, 0.9592], ["Tm", 0.1074, 0.1965, 0.9269], ["O", 0.0223, 0.0338, 0.6601], ["O", 0.7179, 0.0534, 0.7225], ["O", 0.7376, 0.4602, 0.8279], ["O", 0.532, 0.6941, 0.7318], ["Tm", 0.1697, 0.2978, 0.7983], ["O", 0.3134, 0.6169, 0.896], ["Tm", 0.5222, 0.3778, 0.8064], ["Tm", 0.5896, 0.6878, 0.7819], ["Tm", 0.5739, 0.0795, 0.8002], ["O", 0.3741, 0.4462, 0.7818], ["O", 0.0689, 0.2691, 0.8858], ["Tm", 0.6602, 0.6911, 0.6906], ["O", 0.6727, 0.3323, 0.9581], ["O", 0.8983, 0.0175, 0.905], ["O", 0.8283, 0.1767, 0.6616], ["O", 0.7165, 0.5376, 0.7071], ["O", 0.8936, 0.7463, 0.8474], ["O", 0.8097, 0.6887, 0.6567], ["O", 0.1797, 0.5117, 0.7148], ["Tm", 0.0096, 0.9645, 0.8688], ["Tm", 0.2561, 0.6188, 0.8113], ["O", 0.018, 0.554, 0.9019], ["Tm", 0.8964, 0.4005, 0.813], ["Tm", 0.0582, 0.7197, 0.8712], ["O", 0.1355, 0.3295, 0.9606], ["O", 0.0533, 0.7368, 0.7228]]}, "definitions": "The barrier for holes is the channel's valence edge less the insulator's, and that for electrons is the insulator's conduction edge less the channel's. By our own rule, the glass's valence edge passes over one filled level for every 20 anions, which in oxides usually puts it 0.2 to 0.7 eV under the highest, and with nitrogen can put it further. Its conduction edge passes over up to as many empty levels that are spread over fewer than ten atoms.", "run_times": ["r²SCAN and HSE06 on the channel's crystal in our DFT code (4 atoms): 11 s on 16 vCPUs (Intel Xeon).", "melt, quench and vibrations of the glass with PET-MAD, 6 runs (100 atoms): 1,523 to 2,449 s each on 4 vCPUs (AMD EPYC).", "r²SCAN relaxation of the glass in our DFT code, 6 runs (100 atoms): 182 to 982 s each on 16 vCPUs (AMD EPYC, Intel Xeon).", "levels of the glass in our DFT code, once with HSE06 and twice with dielectric-dependent PBE0, 6 runs (100 atoms): 306 to 554 s each on 16 vCPUs (AMD EPYC, Intel Xeon).", "melt and quench of the insulator on the channel with PET-MAD, 10 runs (277 atoms): 786 to 2,407 s each on 16 vCPUs (AMD EPYC, Intel Xeon).", "r²SCAN relaxation of the stack in our DFT code, 10 runs (367 atoms): 420 to 1,184 s each on 16 vCPUs (AMD EPYC, Intel Xeon)."]}